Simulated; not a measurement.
{"formula": "Sc2Pd2In", "space_group": "Immm", "property": "relaxed structure and formation energy", "method": {"name": "r²SCAN", "program": "dft", "known_error": "On alloys and other crystals with few anions or none in our tests, it missed measured formation enthalpies by 0.05 eV per atom and volumes by 1.5% on average. Its competing phases and elements may have used any of our builds. Put on one zero, their energies agreed within 0.13 meV per atom in nine of ten, but about one magnetic run in fifty ended in another state."}, "notes": ["A learned potential took the relaxation's first steps, and DFT finished it. No distortion of lower symmetry was looked for, except any that an order of spins or orbitals brings, so the crystal may be unstable against one.", "The hull is built from a list of measured and predicted phases of these elements, in the same method. Most of those were relaxed by a learned potential and then loosely by DFT, which in a few left the potential's cell as it was.", "In our tests the cohesive energies of 22 transition metals missed by 0.4 eV per atom on average, and a compound carries its elements' errors in proportion.", "The states at the Fermi level are averaged over about 0.1 eV.", "The formation energy is relative to hcp Sc (ferromagnetic in r²SCAN, unlike the real metal; the moments lower that metal by about 40 meV per Sc atom), fcc Pd (ferromagnetic in r²SCAN, unlike the real metal; the moments lower that metal by about 10 meV per Pd atom) and tetragonal In."], "structure": {"cell": {"a": 4.537, "b": 5.646, "c": 7.539}, "sites": [["Sc", "4i", 0, 0, 0.2978], ["Pd", "4g", 0, 0.2707, 0], ["In", "2b", 0, 0.5, 0.5]], "relaxed_in": "r²SCAN", "before_relaxation": {"source": "a calculated one from the Alexandria database", "space_group": "Immm", "cell": {"a": 4.553, "b": 5.696, "c": 7.581}, "sites": [["Sc", "4i", 0, 0, 0.2985], ["Pd", "4g", 0, 0.2713, 0], ["In", "2b", 0, 0.5, 0.5]]}}, "values": {"formation_energy_eV_per_atom": -0.792, "energy_above_hull_meV_per_atom": 75, "cohesive_energy_eV_per_atom": 4.52, "band_gap_eV": 0.0, "states_at_fermi_level_per_eV_per_atom": 0.57, "unenhanced_sommerfeld_coefficient_mJ_per_K2_per_mol_of_atoms": 1.35, "density_g_per_cm3": 7.18, "volume_Å3_per_atom": 19.31, "magnetic_order": "none", "dimensions_of_bonding": 3, "is_polar": false, "nearest_neighbours_Å": {"Pd–Pd": 2.59, "Sc–Pd": 2.72, "Pd–In": 2.74}, "neighbours": {"Sc": "6 Pd (2 at 2.72 and 4 at 3.02 Å), 5 Sc (1 at 3.05 and 4 at 3.69 Å) and 4 In (2 at 3.19 and 2 at 3.21 Å)", "Pd": "2 Pd at 2.59 and 3.06 Å, 6 Sc (2 at 2.72 and 4 at 3.02 Å) and 2 In at 2.74 Å", "In": "4 Pd at 2.74 Å and 8 Sc (4 at 3.19 and 4 at 3.21 Å)"}, "lowest_mixture_of_other_formulas": [{"formula": "ScPdIn", "space_group": "P-62m", "share_of_atoms": 0.6, "formation_energy_eV_per_atom": -0.814, "structure_is_by_analogy": true}, {"formula": "ScPd", "space_group": "Pm-3m", "share_of_atoms": 0.4, "formation_energy_eV_per_atom": -0.908, "structure_is_from": "the Materials Project"}], "energy_above_that_mixture_meV_per_atom": 59}, "notes_on_the_results": {"notes": ["The crystal lies 75 meV per atom above another structure of this formula, one built by analogy with a form of Lu₂Pd₂In, in space group P4/mbm. That structure has a formation energy of −0.867 eV per atom and 19.0 Å³ per atom, and is listed with 10 atoms in its primitive cell. On its own mesh of k-points, that structure's gap is zero in r²SCAN.", "No lower state came from starting with parallel or opposed spins."]}, "run_times": {"relaxation_and_ground_state": ["The learned potential PET-MAD, first guess at the structure, which DFT may not use (5 atoms): 16 s on 4 vCPUs (AMD EPYC).", "r²SCAN single point, 9 runs: from 9 s (5 atoms, 384 k-points, light settings) to 31 s (10 atoms, 192 k-points, spin-polarised, light settings) on 4 vCPUs (Intel Xeon), summing to 2.8 min.", "r²SCAN single point, 2 runs (10 atoms, 192 k-points, spin-polarised, light settings): 8 to 9 s each on 16 vCPUs (Intel Xeon).", "r²SCAN relaxation (5 atoms, 384 k-points, 4 steps): 19 s on 4 vCPUs (Intel Xeon).", "r²SCAN relaxation (5 atoms, 1,152 k-points, 5 steps): 19 s on 16 vCPUs (Intel Xeon).", "r²SCAN single point with band energies (5 atoms, 576 k-points, bands at 348 k-points): 26 s on 4 vCPUs (Intel Xeon).", "Together these used 25 vCPU-minutes."]}}